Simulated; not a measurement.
{"material": "amorphous Ni₆₆Si₂₇P₇", "nominal_atomic_percent": {"Ni": 66.0, "P": 7.0, "Si": 27.0}, "how_its_cells_were_made": "The learned potential PET-MAD-S 1.6 cooled 6 melts of about 100 atoms (starting temperature 1400 to 2000 K) at 16 to 22 K/ps, with its pressure corrected to DFT's, to 45% of their starting temperature, and then to 300 K in a few ps. VASP, in r²SCAN at one k-point, without spin, then relaxed each glass's atoms and volume at 0 K. So fast a quench leaves more disorder than a real glass has, and the composition may really crystallise or unmix.", "cell": "Number 5 of 6. One cell's values scatter about the glass's.", "atoms_in_the_cell": {"Ni": 65, "P": 6, "Si": 27}, "structure": {"method": "A learned potential's quench, relaxed in r²SCAN by VASP.", "cubic_cell_side_angstrom": 10.31, "positions_angstrom": {"Ni": [[7.43, 2.2, 9.81], [9.32, 6.55, 8.95], [3.09, 7.17, 7.52], [6.55, 2.81, 3.67], [3.94, 0.3, 2.39], [9.78, 4.53, 7.53], [9.98, 7.76, 0.9], [4.29, 6.38, 2.81], [0.17, 1.41, 2.47], [2.78, 2.44, 2.0], [6.89, 5.81, 9.25], [8.14, 5.91, 1.19], [4.51, 4.44, 0.99], [4.17, 9.51, 7.66], [0.67, 2.1, 4.77], [2.61, 4.08, 4.65], [8.91, 3.49, 3.24], [8.89, 4.15, 9.85], [5.54, 2.12, 1.33], [5.07, 1.41, 9.15], [4.7, 9.52, 10.2], [5.75, 5.77, 6.95], [8.92, 0.36, 8.6], [3.22, 3.08, 9.64], [4.96, 8.69, 4.02], [7.69, 9.73, 4.1], [0.31, 10.01, 4.42], [0.03, 5.52, 2.49], [2.38, 9.38, 0.82], [1.27, 1.22, 0.22], [9.43, 10.21, 0.7], [6.84, 1.37, 7.46], [7.8, 7.41, 5.25], [7.26, 3.97, 7.75], [4.14, 1.89, 4.61], [4.99, 4.39, 5.05], [3.56, 6.64, 5.13], [5.6, 0.13, 5.69], [9.87, 6.0, 5.4], [4.9, 3.41, 7.46], [6.73, 7.4, 2.74], [1.95, 7.26, 1.99], [0.36, 1.86, 7.08], [2.52, 2.91, 6.86], [7.87, 1.3, 2.15], [9.98, 7.72, 3.56], [2.44, 0.34, 5.85], [3.79, 7.23, 0.09], [4.31, 5.35, 8.94], [2.47, 4.89, 2.37], [1.36, 8.06, 5.65], [0.61, 9.34, 9.21], [8.74, 2.89, 5.73], [1.86, 4.89, 8.28], [8.91, 0.43, 6.13], [1.43, 6.99, 9.52], [6.62, 9.38, 8.33], [6.34, 4.97, 2.77], [7.45, 4.86, 5.23], [9.27, 8.38, 7.24], [6.7, 8.03, 0.11], [6.22, 9.63, 1.94], [5.56, 8.06, 6.34], [2.37, 0.8, 8.38], [0.91, 3.72, 0.7]], "P": [[7.38, 9.29, 6.3], [3.48, 1.09, 0.34], [10.26, 5.66, 0.35], [2.71, 8.81, 9.05], [3.49, 8.73, 5.7], [8.93, 1.33, 4.11]], "Si": [[4.39, 3.64, 3.06], [0.6, 9.95, 7.0], [2.18, 0.83, 3.64], [9.49, 2.13, 0.52], [8.82, 2.49, 8.04], [6.4, 2.81, 5.86], [5.35, 7.44, 8.59], [4.16, 8.41, 1.95], [1.09, 2.82, 8.88], [8.09, 6.09, 7.11], [5.84, 0.73, 3.54], [0.69, 6.68, 7.33], [0.67, 9.35, 2.27], [5.72, 3.64, 9.56], [7.48, 3.57, 1.39], [5.82, 6.47, 4.62], [1.56, 6.23, 4.11], [8.39, 5.93, 3.5], [3.47, 4.99, 6.69], [6.91, 0.14, 0.0], [0.71, 4.08, 5.8], [5.79, 6.21, 0.96], [8.36, 8.79, 2.12], [4.21, 1.36, 7.0], [2.58, 5.28, 0.18], [0.91, 3.51, 3.06], [8.66, 8.61, 9.49]]}}, "density": {"method": "The volume that VASP's r²SCAN gave after the learned potential's quench.", "known_error": "Against 31 measured amorphous metals it was 3% high on average, and its root-mean-square error in a change was 9%.", "g_per_cm3": 7.21}, "resistivity": {"method": "Calculated by the Kubo–Greenwood formula, in r²SCAN without spin, by our plane-wave PAW DFT code, at 500 eV on a shifted 3×3×3 mesh. The formula's delta function is broadened to a half-width of 0.1 eV at 1/e of its height. The conductivity is averaged over the axes. The structure is VASP's relaxed one, with no thermal motion, so the temperature enters only by the Fermi function. Spin–orbit coupling, localisation beyond the cell, and a real sample's impurities, voids and surfaces are left out.", "known_error": "It narrowly missed our bar on 93 measured amorphous metals with under 40% of Mn, Fe and Co. It was about 10% low on average, and the root-mean-square error of the logarithm was 26% (32% among films), against 53% for one constant. By a split made afterwards, the 71 that are based on transition metals give 21% against 28%, with 83% of clearly different pairs in the right order, where our bar is 85%. All ten that measure over 300 µΩ cm came out at 0.4 to 0.7 of that. Only one of the 93 held nitrogen, and none was a boride or phosphide of an early transition metal.", "at_300_k_microohm_cm": 173.0, "at_other_broadenings_microohm_cm": {"0.05 eV": 204.0, "0.2 eV": 169.0, "0.4 eV": 170.0}, "notes_on_the_results": {"cautions": ["Among the checked alloys that were calculated at 100 to 200 µΩ cm, one constant did as well as this method (22%), so a small difference from another such alloy may not be real."]}}, "density_of_states": {"method": "Our sums over the same levels, in r²SCAN without spin, by our plane-wave PAW DFT code, each broadened by exp(−x²/s²) with s = 0.15 eV, and counting both spins.", "known_error": "It wasn't checked against measurements. A measured Sommerfeld coefficient is larger than the bare one, by the electrons' coupling to vibrations and spins.", "at_the_fermi_level_per_ev_and_atom": 0.41}, "run_times": ["r²SCAN ground state and Kubo–Greenwood sums in our DFT code (98 atoms): 173 s on 16 vCPUs (AMD EPYC)."]}